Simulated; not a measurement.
{"formula": "NbNiCu", "space_group": "Imm2", "property": "optical response and colour of a metal", "method": {"name": "r²SCAN", "program": "dft", "known_error": "In our tests on 21 metals, its reflectance near 633 nm missed the measured one by 4 percentage points in the median, but by 19 to 28 in copper, TiN and AuAl₂, and in an earlier test by 38 in VN."}, "notes": ["The spectrum is that of independent particles, without local fields or spin–orbit coupling. The free electrons' damping isn't calculated, but taken as 0.1 eV. The transitions between bands are smeared by 0.1 eV, and their lifetimes, which would smooth peaks and dips, are left out.", "A reflectance is a flat surface's at normal incidence, and the colour is that of its mirror reflection in daylight. They and ε are means over polarisations. The film is free-standing and has that mean ε, and the sunlight is AM1.5G. The sphere is far smaller than the wavelength, and a value for a range is a mean over photon energy. The dip is the lowest clear local minimum from 390 to 750 nm, and its place is only rough.", "r²SCAN puts the filled d bands of Cu too high, so any transitions from them begin too low, in a true metal by some tenths of an eV.", "The lowest plasmon is taken as the first energy at which ε₁ rises through zero with an ε₂ under 2, or under 5 if that zero is sharp. The strongest peak of energy loss can lie far higher. Over 8 eV ε₁ often grazes zero, so the plasmon can be many eV wide, and another zero could have counted. Its energy hasn't been tested against measurement."], "values": {"unscreened_plasma_energy_of_free_electrons_eV": 5.27, "least_unscreened_plasma_energy_over_polarisations_eV": 3.79, "polarisation_of_plasmon_and_onset": "along a", "lowest_plasmon_eV": 15.6, "interband_onset_eV": null, "reflectance_percent": {"450 nm": 58, "550 nm": 53, "633 nm": 54, "650 nm": 55}, "permittivity_at_633_nm": {"ε1": 2.4, "ε2": 24}, "dip_in_reflectance": {"wavelength_nm": 570, "reflectance_percent": 53}, "interband_ε2": {"0.5 eV": 30, "0.75 eV": 29, "1 eV": 34, "1.25 eV": 33, "1.5 eV": 33, "2 eV": 23, "3 eV": 21, "5 eV": 10}, "colour_CIELAB": {"L*": 78, "a*": 1, "b*": -3, "C*": 4}, "sunlight_absorbed_by_an_opaque_piece_percent": 40, "daylight_through_a_10_nm_film_percent": 19, "width_of_hyperbolic_range_eV": 0.0, "absorption_of_a_small_sphere_in_water_um2_per_um3": {"400 to 700 nm": 11, "700 to 1350 nm": 4.2}, "mean_interband_ε2_from_800_to_2500_nm": 32}, "structure": {"cell": {"a": 2.692, "b": 3.697, "c": 7.96}, "sites": [["Nb", "2a", 0, 0, 0], ["Ni", "2a", 0, 0, 0.3288], ["Cu", "2a", 0, 0, 0.6752]], "relaxed_in": "r²SCAN", "starting_structure": "a calculated one from the Alexandria database"}, "ground_state": {"method": "r²SCAN", "program": "dft", "energy_above_hull_meV_per_atom": 68, "magnetic_order": "none"}, "notes_on_the_results": {"notes": ["The free electrons' plasma energy is 5.27 eV (6.9 along a, 4.6 along b and 3.8 along c). The plasmon is given for light polarised along a, where the crystal conducts best. That polarisation's ε₁ first rises through zero at 1.29 eV, but with an ε₂ of 33 that is too damped to count as a plasmon. The lowest zero that is sharp, or has little loss, is the plasmon at 15.60 eV.", "Up to 8 eV, the mean ε₂ of the transitions between bands has a local peak of 34 at 1.4 eV. For light polarised along a, the ε₂ of the transitions between bands is already over 1 at 0.3 eV, the lowest energy that is looked at, so no onset is given. A clear window, in which it stays under 1 just above the plasmon, is looked for only where the plasmon lies under 5 eV.", "At 633 nm, by axis, ε is −2.3 + 23i along a, 2.9 + 14i along b and 6.7 + 35i along c. Depending on the polarisation, it reflects 58% along a, 44% along b and 60% along c, a contrast of 16 points.", "The absorption of a small sphere of it in water has no strong, clear peak between 0.5 and 5 eV, but rises to 51 μm² per μm³ by 5 eV. The sphere's plasmon needs ε₁ near −3.5 and a small ε₂.", "From 0.56 eV to 2.06 eV, ε₁ is negative for one polarisation and positive for another, and that is the widest of several such stretches. But to count as hyperbolic it has to be larger in size than ε₂ in both, and no such range is 0.05 eV wide. Within that stretch it comes nearest at 0.75 eV, where ε is −38 + 43i along a, −19 + 38i along b and 20 + 23i along c."]}, "run_times": {"this_property": ["r²SCAN single point with independent-particle optics (3 atoms, 1,536 k-points, 768-point k-mesh for the optics, 50 bands, k·p interpolation between the k-points): 24 s on 4 vCPUs (AMD EPYC)."]}}